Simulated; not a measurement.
{"material": "P4/mmm TiAlN₂(001) [rock salt (100)] on Fm-3m Co₂MnSn(100)", "family": "joints between two conductors", "design": {"substrate": "Co2MnSn", "film": "TiAlN2", "fit": 1}, "method": "One abrupt interface between two stoichiometric slabs in vacuum, at 0 K, with the film strained to the substrate. Indices are on the axes of each space group's standard setting. Each crystal was relaxed beforehand in r²SCAN+rVV10 in VASP. The learned potential PET-MAD ranked its faces and endings, and with D3 chose the arrangement, and but for magnetic metals and some other magnets set the film's thinning and inner displacements and each slab's far face, which DFT holds as they are. r²SCAN+rVV10 in our DFT code (PAW, 480 eV, dipole correction) relaxed up to 6 Å on each side of the interface, and the same atoms of each slab alone, for up to three pairs of endings. The values are those of the pair with the highest work of separation less the cost of its two cuts, which is the potential's less what the bare slabs gain in DFT.", "check_against_measurements": {"summary": "The works were compared with published values for 30 pairs. The 6 pairs of solid elements, whose values rest on estimated surface energies, were 0.27 J/m² off (root mean square), but the 24 of a metal on a carbide, nitride or boride, mostly measured as liquid drops and then raised by 28% (the median by which the solid metals' calculated surface energies exceed their liquids' measured surface tensions), were 1.3 J/m² too high on average, and their differences hardly beat predicting none (1.15 against 1.26 J/m²). The work functions of 41 faces, nearly all of elements, were 0.31 eV off, and 0.11 eV too low on average. Works between other compounds, and the distance, are unchecked. About a fifth of the library was added after this comparison: most of its magnets, ordered alloys and semimetals, every crystal of over 24 atoms, and those with Pr, Nd or a noble gas.", "properties": {"work of separation": {"bar": "missed, with an error in a change of 1.18 J/m², against a bar of 0.45 and 1.44 for predicting no change", "least_change_taken_as_resolved": "1.45 J/m²"}, "contact potential": {"bar": "missed, with an error in a change of 0.41 eV, against a bar of 0.30 and 0.82 for predicting no change", "least_change_taken_as_resolved": "0.45 eV"}}}, "warnings": ["r²SCAN often makes a magnetic metal's moments too large, as it may Co₂MnSn's.", "Under this face, TiAlN₂'s ordered cell has planes with unlike shares of Al and Ti, where a random alloy's are alike. So its bare levels and the values belong to this ordering and ending, and needn't be the alloy's.", "TiAlN₂ is a small ordered cell, which stands for a crystal whose mixed atoms are usually disordered.", "Nothing tests how far the two crystals would react in time, or whether this interface could be grown. Other faces, endings or oxygen contents can give very different values."], "substrate": {"formula": "Co2MnSn", "space_group": "Fm-3m", "lattice_lengths_A": [5.935, 5.935, 5.935], "face": "(100)", "cells_in_the_ending": 1, "outer_planes_before_relaxing": "Co₂, MnSn at 1.5 Å, Co₂ at 3.0 Å", "on_the_relaxed_bare_face": "each element's outermost atom lies at a depth of 0.0 Å for Co, 1.6 Å for Sn and 1.6 Å for Mn", "bare_work_function_eV": 4.31}, "film": {"formula": "TiAlN2", "space_group": "P4/mmm", "lattice_lengths_A": [2.923, 2.923, 4.207], "face": "(001)", "cells_in_the_ending": 1, "outer_planes_before_relaxing": "TiN, AlN at 2.1 Å", "on_the_relaxed_bare_face": "each element's outermost atom lies at a depth of 0.0 Å for N, 0.0 Å for Ti and 2.1 Å for Al", "note": "The lattice lengths are the unstrained crystal's, and the bare levels the strained film's.", "bare_work_function_eV": 1.7}, "fit": "2 cells of TiAlN₂(001) on 1 of Co₂MnSn(100), with [1-10] along [011], in 17.6 Å² and 40 atoms; the film is strained by +1.5% and +1.5% in the plane and −0.8% along its normal", "values": {"work_of_separation_J_per_m2": 5.42, "shortest_distance_across_A": 1.94, "contact_potential_eV": -2.61}, "standard_errors": {}, "definitions": {"work_of_separation_J_per_m2": "The energy to part the interface into two relaxed slabs, with the film still strained.", "shortest_distance_across_A": "The shortest distance between an atom of the substrate and one of the film.", "contact_potential_eV": "The film's work function less the substrate's, on the bare faces that join."}, "search": ["the learned potential PET-MAD, with D3's dispersion, relaxed 32 placings of 4 pairs of endings, and has a work of separation of 4.58 J/m² for this one", "Co₂MnSn ends, before relaxing and in one cell of its face, in Co₂, MnSn at 1.5 Å, Co₂ at 3.0 Å", "TiAlN₂ ends, before relaxing and in one cell of its face, in TiN, AlN at 2.1 Å", "TiAlN₂'s indices are on its ordered cell's axes, and its (001) is the (100) face of its parent rock salt", "the potential has no spin, and was given Ni in place of Co and Cr in place of Mn", "in the search, magnetic Co₂MnSn kept its bulk's structure throughout"], "other_endings": ["in the same DFT with TiAlN₂ ending in AlN, TiN at 2.1 Å, which ranks 1.52 J/m² behind: contact potential −1.63 eV and work of separation 3.90 J/m², with a bare work function of 2.67 eV for TiAlN₂ and N–Co nearest across (its joined cell's furthest atom, of Al, moved 0.47 Å)", "in the same DFT with Co₂MnSn ending in MnSn, Co₂ at 1.5 Å, MnSn at 3.0 Å, which ranks 3.42 J/m² behind: contact potential −2.39 eV and work of separation 2.03 J/m², with a bare work function of 4.09 eV for Co₂MnSn and N–Mn nearest across (its joined cell's furthest atom, of N, moved 0.22 Å)"], "bonding": "shortest distance across 1.94 Å (N–Co, the film's atom first); contacts within 1.17 times their covalent radii and 0.7 Å of both atoms' shortest: N–Co 11.4 per nm² at 1.94 Å, Ti–Mn 5.7 per nm² at 3.13 Å, Ti–Sn 5.7 per nm² at 3.16 Å", "magnetism": ["bulk Co₂MnSn is ferromagnetic, with 1.0 µB on Co and 3.4 µB on Mn and 5.2 µB for each formula unit, which came lowest from 10 collinear starts in VASP's r²SCAN before it was relaxed, by 96 meV for each magnetic atom; longer and non-collinear orders weren't tried, and the real crystal's may differ", "in our DFT code's spheres, which differ from VASP's, its magnetic atoms nearest the interface have 1.2 µB on Co, against 1.9 µB on Co at the bare face; inside the slab they have 1.1 µB on Co and 3.4 µB on Mn", "with spins started as in the bulk, the joined cell has 22.0 µB, and its parts 24.1"], "moments_of_the_structures_atoms_bohr_magnetons": [3.91, -0.05, 1.28, 1.28, 3.38, -0.06, 1.08, 1.08, 3.35, -0.06, 1.07, 1.07, 3.45, -0.04, 1.16, 1.16, -0.0, 0.0, -0.02, -0.0, 0.0, -0.0, 0.04, 0.0, 0.0, -0.0, -0.13, -0.01, -0.0, 0.0, -0.02, -0.0, 0.0, -0.0, 0.05, 0.0, 0.0, -0.0, -0.09, -0.01], "structure": {"cell_A": [[4.197, 0.0, 0.0], [0.0, 4.197, 0.0], [0.0, 0.0, 35.84]], "symbols": "Mn Sn Co Co Mn Sn Co Co Mn Sn Co Co Mn Sn Co Co Al N Ti N Al N Ti N Al N Ti N Al N Ti N Al N Ti N Al N Ti N", "substrate_atoms": 16, "positions_from_the_learned_potential_A": [[0.0, 0.0, 6.65], [2.1, 2.1, 6.65], [2.1, -0.0, 8.13], [-0.0, 2.1, 8.13], [2.1, 2.1, 9.62], [0.0, 0.0, 9.62], [-0.0, 2.1, 11.1], [2.1, -0.0, 11.1], [0.0, 0.0, 12.58], [2.1, 2.1, 12.58], [2.1, -0.0, 14.07], [0.0, 2.1, 14.07], [2.1, 2.1, 15.55], [0.0, 0.0, 15.55], [-0.0, 2.1, 17.04], [2.1, -0.0, 17.04], [2.1, 0.0, 29.1], [2.09, 2.1, 29.19], [2.1, 2.1, 27.06], [2.1, 0.0, 27.05], [2.1, 0.0, 24.99], [2.1, 2.1, 24.99], [2.1, 2.1, 22.92], [2.1, 0.0, 22.96], [2.1, 0.0, 20.87], [2.09, 2.1, 20.9], [2.1, 2.1, 18.72], [2.1, 0.0, 18.95], [0.0, 2.1, 29.1], [4.19, 0.0, 29.19], [4.2, 0.0, 27.06], [4.2, 2.1, 27.05], [4.2, 2.1, 24.99], [4.2, 0.0, 24.99], [4.19, 0.0, 22.93], [4.2, 2.1, 22.95], [4.2, 2.1, 20.87], [4.19, 0.0, 20.89], [4.19, 0.0, 18.75], [4.19, 2.1, 18.95]], "relaxed_positions_A": [[0.0, 0.0, 6.65], [2.1, 2.1, 6.65], [2.1, 0.0, 8.13], [0.0, 2.1, 8.13], [2.1, 2.1, 9.62], [0.0, 0.0, 9.62], [0.0, 2.1, 11.1], [2.1, 0.0, 11.1], [-0.0, 0.0, 12.59], [2.1, 2.1, 12.58], [2.1, 0.0, 14.06], [-0.0, 2.1, 14.06], [2.1, 2.1, 15.54], [-0.0, 0.0, 15.53], [-0.0, 2.1, 17.02], [2.1, 0.0, 17.02], [2.1, 0.0, 29.15], [2.09, 2.1, 29.24], [2.1, 2.1, 27.11], [2.1, 0.0, 27.1], [2.1, 0.0, 25.04], [2.1, 2.1, 25.04], [2.1, 2.1, 22.96], [2.1, 0.0, 22.99], [2.1, 0.0, 20.86], [2.1, 2.1, 20.92], [2.1, 2.1, 18.66], [2.1, 0.0, 18.96], [-0.0, 2.1, 29.15], [4.19, 0.0, 29.24], [4.2, 0.0, 27.11], [4.19, 2.1, 27.1], [4.2, 2.1, 25.04], [4.2, 0.0, 25.04], [4.2, 0.0, 22.96], [4.2, 2.1, 22.99], [4.2, 2.1, 20.86], [4.2, 0.0, 20.91], [4.2, 0.0, 18.69], [4.2, 2.1, 18.96]], "largest_force_eV_per_A": 0.028}, "run_times": ["structure search with the learned potential PET-MAD and D3 (40 atoms): 91 s on 16 vCPUs (Intel Xeon).", "r²SCAN+rVV10 relaxation of a slab in our DFT code, 7 runs (16 to 40 atoms): 27 to 1,211 s each on 16 vCPUs (AMD EPYC, Intel Xeon).", "r²SCAN+rVV10 single point of a slab in our DFT code, 7 runs (16 to 40 atoms): 15 to 114 s each on 16 vCPUs (AMD EPYC)."]}